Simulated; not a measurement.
{"formula": "NaLi2CuBr4", "space_group": "I-42m", "property": "point defect", "of": {"defect": "Mg on Na's site"}, "method": {"name": "r²SCAN+rVV10 supercell at one k-point, searched from several starting structures in PBEsol, corrected for its size, and set against HSE06's band edges", "program": "VASP 6.6.1, with our DFT code for the band edges and the permittivity, and pydefect 0.10.1 for the correction"}, "notes": ["Charges from +1 to −1 were calculated, in a supercell of 48 atoms whose images lie 11.1 Å apart. There, at one mean-value k-point, away from Γ, VASP relaxed eleven defect structures with PBEsol, and then, with r²SCAN+rVV10, the best at each charge that the defect held. A relaxation stops, often at its first step in the second functional, once it is predicted to gain under 4 meV more in the first or 8 meV in the second, and that gain is counted. One that runs out of steps may have up to 50 meV left. The size correction (after Kumagai and Oba) uses a static permittivity of 4.7.", "Only the nearest neighbours are listed, so longer bonds may be left out.", "The remaining notes are on the crystal's structure and ground state.", "r²SCAN binds monovalent Cu in halides too weakly against divalent Cu and the metal, by 0.3 to 0.5 eV for each Cu atom in our tests against measurement. So it makes the real CuCl, CuBr and CuI unstable, and halides with less Cu too stable.", "r²SCAN+rVV10 puts Cu's and Ag's filled d levels too high, so such a compound's gap is typically 1 to 2 eV too narrow, and can close."], "caution": "Some of these results are doubtful; see the notes after them.", "structure": {"cell": {"a": 6.039, "c": 11.353}, "sites": [["Na", "2a", 0, 0, 0], ["Li", "4d", 0, 0.5, 0.25], ["Cu", "2b", 0, 0, 0.5], ["Br", "8i", 0.2263, 0.2263, 0.3675]], "relaxed_in": "r²SCAN+rVV10", "starting_structure": "a calculated one from the Alexandria database"}, "values": {"stable_charges": null, "transition_levels": null, "formation_energy_with_fermi_level_at_valence_band_top_eV": null, "formation_energy_with_fermi_level_in_mid_gap_eV": null}, "ground_state": {"method": "r²SCAN+rVV10", "program": "our DFT code", "energy_above_hull_meV_per_atom": 66, "magnetic_order": "none"}, "notes_on_the_results": {"notes": ["The band edges are HSE06's, by our DFT code, 4.0 eV apart. Aligned by the mean electrostatic potential, HSE06's valence-band top lies 1.13 eV below r²SCAN+rVV10's, and its conduction-band bottom 0.26 eV above r²SCAN+rVV10's, whose gap is 2.64 eV with the supercell's settings. Unless it is said below, a deep level stays put while those edges move, so its depth changes by that edge's shift.", "The defect's levels aren't settled, since at a charge of −1 the whole cell rearranged. Started from the same rearrangement, the perfect supercell gains nothing that matters in PBEsol, so the rearrangement is the defect's own, and reaches too far for this cell.", "The study goes on without counting those runs of the defect, so none of the numbers below is settled. That leaves no calculated state at a charge of −1, though one there may be stable. It may lie far lower, so any formation energy below may be far too high, and any charge beyond those that were calculated is a guess. As the Fermi level rises through the gap, the defect's charge goes from +1 to 0. (+1/0) lies 3.18 eV above the valence-band top and 0.85 eV below the conduction-band bottom. A missing state could only deepen the donor level.", "At a charge of +1, it has 4 Br at 2.53 Å, where Na had 4 Br at 2.78 Å. At a charge of 0, with one unpaired electron and 36% of the atoms' spin on one Cu, it has 4 Br at 2.62 to 2.76 Å and 1 Cu at 2.63 Å, where Na had 4 Br at 2.78 Å, and lies 0.6 Å off the site, and one Cu atom has moved 1.5 Å towards the defect's site.", "Formation energy, not settled: 1.75 eV with the Fermi level in mid-gap (−0.27 eV at the valence-band top and 2.91 eV at the conduction-band bottom), with chemical potentials, counted from the elements at 0 K, of −3.73 eV for Mg and −2.89 eV for Na, in equilibrium with elemental Cu, solid Cu₃Br₄ from OQMD, solid LiBr from the Materials Project, solid NaBr from the Materials Project and solid Li₆MgBr₈ from the Materials Project. By these energies the crystal can't form from Br₂ at 1000 K and 1 bar (−1.08 eV for Br), so, of the growths that its competing phases allow, the one that needs the least of that gas is taken, whether or not it is the best. Where the energy is below zero, the defect would form until it had moved the Fermi level. These energies put the crystal 66 meV per atom above its competing phases of other formulas, so it is taken as level with them, which narrows the chemical potentials' range or fixes them.", "At a charge of 0 the defect can capture a hole from the valence-band top, which frees 3.18 eV. Its luminescence isn't settled, since its levels aren't, so these numbers are only for information. The atoms then move, by 13.4 amu^½ Å in mass-weighted distance, and give 1.80 eV to phonons, so the emission peaks at 1.38 eV. Of that relaxation, 0.25 eV is the correction for the cell's size, mostly for the ions' polarisation beyond it. The motion and its forces are only those within the cell. By the forces that set off that motion, the phonons' mean energy is 19 meV, and so the Huang–Rhys factor is 95. That makes the band 0.43 eV wide at half its height in the cold, and 0.73 eV at 300 K. The two states' parabolas cross 0.26 eV up, which is the classical barrier to capture without light. Any error in HSE06's gap passes into these energies.", "At a charge of −1 at least one starting structure didn't settle, or rearranged the whole cell, and is left out.", "These further numbers aren't settled. A state at a charge of −1 isn't counted, since the whole cell rearranged. If it is counted, then by r²SCAN+rVV10's own states, at +1, 0 and −1, (+1/−1) lies 0.95 eV below the conduction-band bottom."], "on_the_method": {"known_error": "Twenty donors' levels were 0.15 eV from measured ones on average, but the seven deeper than 0.1 eV were 0.4 off and the worst 1.4; formation energies were 0.5 eV off for Schottky and Frenkel pairs, nearly all in halides, and a like calculation of neutral oxygen vacancies was 0.8 eV off."}}, "run_times": {"this_property": ["Our DFT code, r²SCAN single point, 2 runs (8 atoms): 10 s (75 k-points) and 13 s (200 k-points) on 4 vCPUs (Intel Xeon).", "Our DFT code, r²SCAN single point with band energies, 3 runs (8 atoms): from 11 s (75 k-points, bands at 3 k-points) to 16 s (75 k-points, bands at 49 k-points) on 4 vCPUs (Intel Xeon), summing to 40 s.", "Our DFT code, HSE06 single point (8 atoms, 75 k-points): 33 s on 16 vCPUs (Intel Xeon).", "Our DFT code, r²SCAN DFPT Γ-point phonons, permittivity and Born charges with their ground state (8 atoms, 75 k-points, further k-points of its own for the field's response): 25 s on 16 vCPUs (Intel Xeon).", "pydefect, finite-size charge corrections, 13 runs: 2 s each on 4 vCPUs (Intel Xeon), summing to 26 s.", "Its runs, timed or not, include those on the perfect crystal, and any on an element, but not those behind its hull of competing phases."]}}